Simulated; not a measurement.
{"property": "capture of carriers at a defect's level", "host": "α-quartz SiO₂", "formula": "SiO2", "space_group": "P3_221", "defect": "F on a site of O next to Hf on a site of Si", "symbol": "F_O–Hf_Si", "level": "(+1/0)", "method": "Every value is calculated by DFT, and not measured, in our plane-wave PAW DFT code. Each is under its method's name: the screened hybrid HSE06; DD-r²SCAN, which is r²SCAN with a share of 1/ε∞ = 0.417 of unscreened exact exchange; the middle-range hybrid HISS; or plain r²SCAN, whose gap is too narrow. The cell has 144 sites, on r²SCAN's lattice, with one mean-value k-point and smooth cutoffs centred on 510 eV (HSE06 and HISS) and 570 eV (DD-r²SCAN and r²SCAN). Each charge's start came from a search of many sites, shapes and spins in r²SCAN and HSE06, on an earlier build. HSE06 relaxed those starts. To find two states that a downhill path joins, one charge's structure is then given the other charge and relaxed. Each method relaxed both states at those spins, and followed each along the line through the minima, with closed shells kept unpolarised. Lower electronic states were searched for at both minima's structures, and not at the other points. The points take a looser SCF tolerance than the default, which moved a test's energy by under 0.2 meV. Where the carrier leaves its orbital on the defect, the difference of the two curves is extended as a straight line. Levels have Kumagai and Oba's correction (Phys. Rev. B 89, 195205), and count from that method's own band edges. The ions beyond the cell are added, as a second vibration that a point charge displaces, to the relaxation energies, Huang–Rhys factors, light, barriers and cross-sections. Cross-sections follow Alkauskas, Yan and Van de Walle (Phys. Rev. B 90, 075202), on each method's anharmonic curves. All take HSE06's electron–phonon coupling with the bands within 26 meV of the edge, uncorrected for the cell's charge, and a point charge's Sommerfeld factor at HSE06's harmonic mean mass. That analysis is by our own code. There is no spin–orbit coupling, dispersion term, vibrational entropy or narrowing of the gap by vibrations.", "lab_check": {"result": "This kind missed most of the marks that were set before it was compared with measurements. Only its levels passed. The figures are HSE06's, mostly for Si, Ge and GaN, and no gate oxide or silicon nitride was checked.", "levels": "Passed in HSE06 and DD-r²SCAN, and missed in the other two. 55 of 57 were found, and missed by 0.13 eV on average (10% of the gap), and by up to 0.67. DD-r²SCAN's missed by 0.13, HISS's by 0.18 and r²SCAN's by 0.28. Differences within a host missed by 0.14 eV, which is 90% of their mean size, though those over 0.2 eV had the right sign in 93% of pairs. The only three in oxides (Ga₂O₃ and ZnO) were all about 0.4 eV too shallow (34 to 71% of their depth). HSE06's gaps of GaN and AlN are 8% too narrow, and the other hybrids' 5 to 16% too wide. Oxides' gaps may be further off.", "relaxation_energies": "Missed. 20 were too large by 0.17 eV on average (53% of the measured mean), as an offset and not a factor, and the other hybrids' were larger still. In GaN about 0.07 eV of that comes from how the measured ones are defined. Changes within a host were good to 28%, and those over 0.1 eV had the right sign in 96% of pairs. Ten phonon energies were 37% too low, largely as they leave out the ions beyond the cell.", "light": "Missed. All 16 energies were too low, by 0.45 eV on average (17%; DD-r²SCAN's missed by 12% and HISS's by 11%) and by up to 1.3 in ZnO, though changes over 0.2 eV within a host all had the right sign. Ten widths in GaN were within 11% on average, but their order was unreliable.", "cross_sections": "Missed badly. 30 of 44 got a value. The 16 that release under three times their relaxation energy were off by a median factor of 10, and by up to 10⁵. The other 14 were off by a median factor of about 6,000, and by up to 10¹⁰ or more, nearly all too low, as were all 7 at attractive centres.", "barriers": "Missed. The cross-sections' own had a value for only 11, which missed by 0.02 eV on average, or as much as their size. Of the 16 classical barriers on the curves, 8 were under 0.1 eV, and the rest were 0.12 to 2.3 eV. So a high barrier or a small cross-section here doesn't show that the real capture is slow."}, "known_error": "A random sample, of 69 levels of 25 defects, was repeated in HSE06 in a cell about twice as large, at one k-point. In gaps over 2 eV the levels moved by 0.3% of the gap on average, the relaxation energies by 1.5% of their mean and the barriers by 5% of theirs. In narrower gaps those were 1.3%, 7% and 27%, the last mostly in a few cases. Cross-sections typically moved under twofold, but at worst by over 10⁵ (in Ge). By the later, fuller set of those repeats, about one in nine distances between the minima, and one in seven Huang–Rhys factors, moved by 10% or more. Searching 26 crossings in all coordinates changed their barriers by about 20% of their mean, and lowered 5 by over 0.1 eV. In a small cell, VASP's HSE06 repeated 172 sums of the two relaxation energies to 0.3% of their mean in the wider gaps, and to 0.5% in the narrower. In one more it ended in another electronic state, and was 55% higher. A barrier that rests on an extended curve is rough. Searching 61 defects again, with three times the random moves, found a lower state at 7 of their 183 stable charges (4%).", "definitions": "Q is the mass-weighted distance along the straight line from the higher charge's minimum (x = 0) to the lower's (x = 1). A charge's relaxation energy is its energy at the other's structure above its own minimum. Its phonon energy is from the cell's curvature along Q about that minimum, and its Huang–Rhys factor counts the phonons in its relaxation. A barrier on the curves is the least classical energy at which the two states meet, with the carrier at its band's edge. Tunnelling or a crossing off the line can make a real activation energy far lower, and a repulsive centre's field adds to it. Marcus's is (released − λ)²/4λ, for the mean relaxation energy λ, where the two are within twofold. A capture is inverted if it releases more than the final charge's relaxation energy. Light's energies are vertical ones, between the level and that band's edge. They're given where they lie in the gap and both charges keep the carrier on the defect, and don't show that it glows. A width is at half height, for a Gaussian. It takes one vibration along the line for all those in the cell, and so is narrower than they would give wherever soft and stiff ones both take part. A cross-section is for direct capture by many phonons alone, into one final structure, and is the coefficient over √(3kT/m), with the density-of-states mass. It leaves out capture through excited or hydrogen-like states, other vibrations, Auger capture and light, so a real one can be far larger. The carrier is taken to be in its band, though many oxides trap holes by themselves. A host's atom between the sites, with an empty site beside it, has sometimes just swung aside by about 1 Å, with its bonds whole. A small v is a vacancy.", "notes_with_values_in_HSE06_unless_they_name_another_method": ["Some of these results are doubtful; see the notes after them."], "band_gap_eV": {"HSE06": 7.82, "DD-r²SCAN": 10.58, "HISS": 8.97, "r²SCAN": 6.61}, "level_above_valence_band_eV": {"HSE06": 5.56, "DD-r²SCAN": 7.32, "HISS": 6.34, "r²SCAN": 4.58}, "distance_between_the_minima_u½Å": {"HSE06": 6.41, "DD-r²SCAN": 6.67, "HISS": 6.72, "r²SCAN": 6.53}, "longest_move_of_an_atom_Å": {"HSE06": 0.78, "DD-r²SCAN": 0.81, "HISS": 0.81, "r²SCAN": 0.8}, "part_of_each_relaxation_energy_from_ions_beyond_the_cell_eV": 0.33, "states": [{"charge": 1, "net_spin_μB": 0, "structure_in_HSE06": "One F lies 0.57 Å from a 2-fold site of O, with 1 Si at 1.70 Å and 1 Hf at 2.05 Å. One Hf lies on a 4-fold site of Si, with 3 O at 1.88 to 1.89 Å and 1 F at 2.05 Å. Those two atoms are 2.05 Å apart.", "relaxation_energy_eV": {"HSE06": 3.75, "DD-r²SCAN": 4.18, "HISS": 4.08, "r²SCAN": 3.6}, "phonon_energy_meV": {"HSE06": 33, "DD-r²SCAN": 34, "HISS": 33, "r²SCAN": 33}, "Huang_Rhys_factor": {"HSE06": 110.0, "DD-r²SCAN": 120.0, "HISS": 110.0, "r²SCAN": 100.0}}, {"charge": 0, "net_spin_μB": 1, "structure_in_HSE06": "One F lies between the sites, with 1 Hf at 2.00 Å, 1 Si at 2.17 Å and 5 O at 2.66 to 2.74 Å. One Hf lies 0.35 Å from a 4-fold site of Si, with 3 O at 1.91 to 1.92 Å and 1 F at 2.00 Å. A 2-fold site of O is empty, 1.07 Å from the F and 1.32 Å from the Hf. Those two atoms are 2.00 Å apart.", "relaxation_is_a_rough_one_from_an_extended_curve_in": "HSE06 and r²SCAN", "relaxation_energy_eV": {"HSE06": 3.56, "DD-r²SCAN": 2.33, "HISS": 2.31, "r²SCAN": 3.52}, "phonon_energy_meV": {"HSE06": 31, "DD-r²SCAN": 30, "HISS": 30, "r²SCAN": 30}, "Huang_Rhys_factor": {"HSE06": 110.0, "DD-r²SCAN": 68.0, "HISS": 68.0, "r²SCAN": 110.0}}], "electron_capture": {"reaction": "F_O–Hf_Si(+1) + e⁻ → F_O–Hf_Si(0)", "centre": "attractive", "energy_released_eV": {"HSE06": 2.26, "DD-r²SCAN": 3.26, "HISS": 2.64, "r²SCAN": 2.03}, "barrier_rests_on_an_extended_curve_in": "HSE06 and r²SCAN", "barrier_on_the_curves_eV": {"HSE06": "0.1 to 0.2, by where the extension begins", "DD-r²SCAN": "not found, as the level stops moving", "HISS": "not found, as the level stops moving", "r²SCAN": "0.1 to 0.3, by where the extension begins"}, "Marcus's_barrier_eV": {"HSE06": 0.13, "DD-r²SCAN": 0.0, "HISS": 0.02, "r²SCAN": 0.16}, "emitted_light_eV": {"DD-r²SCAN": 0.93, "HISS": 0.33}, "absorbed_light_that_frees_the_carrier_eV": {"HSE06": 6.01, "DD-r²SCAN": 7.44, "HISS": 6.72, "r²SCAN": 5.63}, "no_cross_section": "The curves give none."}, "hole_capture": {"reaction": "F_O–Hf_Si(0) + h⁺ → F_O–Hf_Si(+1)", "centre": "neutral", "energy_released_eV": {"HSE06": 5.56, "DD-r²SCAN": 7.32, "HISS": 6.34, "r²SCAN": 4.58}, "Marcus's_barrier_eV": {"HSE06": 0.25, "DD-r²SCAN": 1.27, "HISS": 0.77, "r²SCAN": 0.07}, "emitted_light_eV": {"HSE06": 1.81, "DD-r²SCAN": 3.14, "HISS": 2.25, "r²SCAN": 0.98}, "its_width_at_0_K_eV": {"HSE06": 0.72, "DD-r²SCAN": 0.75, "HISS": 0.74, "r²SCAN": 0.67}, "absorbed_light_that_frees_the_carrier_eV": {"DD-r²SCAN": 9.65, "HISS": 8.64}, "doubts_on_the_cross_section": "In r²SCAN the curves cross close to the minimum at which the coupling was taken, where a coupling that is linear in the move vanishes, so the cross-section may be off tenfold or more, mostly by being too small.", "direct_multiphonon_cross_section_at_300_K_cm²": {"HSE06": 9.8e-21, "DD-r²SCAN": "under 1e-24", "HISS": 1.5e-22, "r²SCAN": 5.5e-18}, "in_HSE06": {"coupling_eV_per_u½Å": 0.013, "coupling_taken_at": "F_O–Hf_Si(0)", "Sommerfeld_factor_at_300_K": 1.0, "coefficient_at_300_K_cm³_per_s": 5.6e-14, "cross_section_cm²": {"150 K": 1.8e-21, "450 K": 4.8e-20}, "its_activation_energy_near_300_K_eV": 0.09}}, "agreement_between_methods": {"the_level_lies": {"in the gap's upper half": "HSE06, DD-r²SCAN, HISS and r²SCAN"}, "the_electron's_capture_is": {"not inverted": "HSE06 and r²SCAN", "inverted": "DD-r²SCAN and HISS"}, "the_hole's_capture_is": {"inverted": "HSE06, DD-r²SCAN, HISS and r²SCAN"}, "range_of_λ_among_the_hybrids_as_percent_of_its_mean": 14}, "atoms_in_HSE06": {"orbital_that_takes_the_carrier": "By Löwdin's projections at x = 0.43 and one k-point, which can make like atoms differ, it has 35% on Hf1 (mostly s), 29% on Si1 (mostly p), 8% on O5 (mostly p) and 8% on F1 (mostly p), and 2% on the half of the atoms that is furthest from the defect.", "bonds_and_near_distances_that_change_most_Å_from_+1_to_0": ["Hf1–Si1 3.44 → 2.94", "Si1–F1 1.700 → 2.174", "F1–Hf1 2.050 → 2.001", "O4–Si1 1.574 → 1.615", "Si1–O5 1.584 → 1.623", "O2–Hf1 1.887 → 1.922", "O1–Hf1 1.877 → 1.911"], "columns": "atom | place at x = 0, in Å from the defect's middle | move to x = 1, in Å | moments at x = 0 and 1, in μB | Bader charges likewise", "nearest_atoms": ["F1 | -0.60 -0.71 -0.42 | -0.60 0.30 0.39 | 0.00 0.12 | -0.84 -0.80", "Hf1 | 0.60 0.71 0.42 | -0.12 -0.11 -0.10 | 0.00 0.21 | 2.74 2.68", "Si1 | -0.33 -1.89 -1.62 | 0.19 0.25 0.14 | 0.00 0.41 | 3.34 2.63", "O1 | -0.39 2.10 1.19 | 0.06 0.04 -0.09 | 0.00 0.02 | -1.46 -1.49", "O2 | 1.73 1.40 -0.93 | -0.04 -0.03 -0.04 | 0.00 0.02 | -1.46 -1.50", "O3 | 1.75 0.02 1.76 | -0.10 -0.06 -0.06 | 0.00 0.00 | -1.47 -1.50", "O4 | -1.25 -1.32 -2.76 | 0.09 0.20 0.15 | 0.00 0.03 | -1.67 -1.67", "O5 | 1.21 -1.71 -1.93 | 0.06 -0.33 -0.26 | 0.00 0.10 | -1.67 -1.67"]}, "curves_in_HSE06": {"columns": "x | Q in u½Å | the cell's energy in eV above its own minimum, of F_O–Hf_Si(+1) | of F_O–Hf_Si(0). Brackets mark a point that the curve leaves out, as one charge's electrons are changing their state there or before it, and a dash one that wasn't obtained.", "points": ["-0.61 | -3.89 | 2.651 | (4.055)", "-0.47 | -2.99 | 1.435 | (2.951)", "-0.32 | -2.06 | 0.627 | (2.252)", "-0.17 | -1.10 | 0.167 | (1.884)", "0.00 | 0.00 | 0.000 | (1.756)", "0.14 | 0.92 | 0.101 | (1.757)", "0.29 | 1.83 | 0.378 | (1.607)", "0.43 | 2.75 | 0.797 | 1.224", "0.57 | 3.66 | 1.330 | 0.760", "0.71 | 4.58 | 1.954 | 0.358", "0.86 | 5.49 | 2.653 | 0.093", "1.00 | 6.41 | 3.418 | 0.000", "1.18 | 7.54 | 4.447 | 0.148", "1.35 | 8.68 | 5.570 | 0.603", "1.54 | 9.87 | 6.834 | 1.397", "1.74 | 11.13 | 8.311 | 2.594"]}, "host_crystal": {"primitive_cell_Å": ["4.9192 0.0000 0.0000", "-2.4596 4.2602 0.0000", "0.0000 0.0000 5.4160"], "supercell_matrix": [[-2, 1, 0], [-2, -3, 0], [2, 1, 2]], "nearest_image_Å": 13, "means_over_directions_in_r²SCAN": {"optical_permittivity": 2.4, "static_permittivity": 4.5, "mean_longitudinal_optical_phonon_meV": 124}, "masses_of_one_band_and_valley_in_HSE06": {"electron": {"density_of_states": 0.49, "harmonic_mean": 0.49}, "hole": {"density_of_states": 4.2, "harmonic_mean": 3.0}}}, "notes_on_the_results": {"notes_with_values_in_HSE06_unless_they_name_another_method": ["This F_O–Hf_Si(+1) lies 0.31 eV above the lowest that was found at that charge, and so is metastable. The level between the two charges' lowest states is at 5.87 eV from the valence band's edge.", "In F_O–Hf_Si(0), F has left its site.", "F_O–Hf_Si(0) is never the lowest charge (a negative U), by at least 0.68 eV: +1 and -1 are equal at 5.19 eV from the valence band's edge.", "In HSE06, DD-r²SCAN and HISS the carrier changes its orbital on the defect between the minima. The curves keep to one orbital, so barriers beyond that change are less sure.", "In HSE06, DD-r²SCAN, HISS and r²SCAN an atom moves by over 0.6 Å, so one straight vibration describes the change only roughly.", "In DD-r²SCAN and HISS the level stops moving along the line before it reaches the conduction band. An excited state, which an extended curve may follow, or other motions could still take it there, so this doesn't show that electrons are captured slowly.", "In r²SCAN the curves leave out one or more points at or between the minima, from where the energy or slope breaks from their trend, so barriers beyond that are less sure.", "A level that involves a strongly relaxed state can depend on the cell. "]}, "run_times": ["HSE06 relaxation and search for lower electronic states in our DFT code, 4 runs (144 atoms): 20 to 32 s each on one H100.", "HSE06 in our DFT code: both charges' relaxations, the points of both curves, and the searches for lower electronic states (144 atoms): 150 s on one H100.", "HSE06 relaxation of the perfect supercell, and band edges in the primitive cell, in our DFT code (144 atoms): 15 s on one H200.", "HSE06 electron–phonon couplings with the band edges in our DFT code (144 atoms): 116 s on one H100.", "DD-r²SCAN in our DFT code: both charges' relaxations, the points of both curves, and the searches for lower electronic states (144 atoms): 327 s on one H100.", "DD-r²SCAN relaxation of the perfect supercell, and band edges in the primitive cell, in our DFT code (144 atoms): 16 s on one H200.", "HISS in our DFT code: both charges' relaxations, the points of both curves, and the searches for lower electronic states (144 atoms): 237 s on one H100.", "HISS relaxation of the perfect supercell, and band edges in the primitive cell, in our DFT code (144 atoms): 24 s on one H200.", "r²SCAN in our DFT code: both charges' relaxations, the points of both curves, and the searches for lower electronic states (144 atoms): 861 s on 32 vCPUs (AMD EPYC 9755).", "r²SCAN relaxation of the perfect supercell, and band edges in the primitive cell, in our DFT code (144 atoms): 10 s on 32 vCPUs (AMD EPYC)."]}